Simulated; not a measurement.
{"reaction": "[BiF(H₂O)₇]²⁺ + F⁻ ⇌ [BiF₂(H₂O)₅]⁺ + 2 H₂O", "what": "Binding of F⁻, to give Bi(III) with 2 × fluoride, at a net charge of +1", "ligand": {"name": "fluoride", "as_a_neutral_molecule": "HF", "SMILES_without_its_movable_protons,_and_with_its_donors_numbered": "[F-:1]"}, "about": "An equilibrium in water at 25 °C and infinite dilution, of the sort that decides what wet etches, cleans and polishes dissolve and keep in solution. A complex here has one central atom, and is given in its lowest form found, with whatever number of bound waters that has. Ions and ligands are crossed to fill series, so many of these species would really precipitate, polymerise or react further, or form too slowly to be seen, and none of that is considered.", "series": ["Binding of F⁻, to give M(III) with 2 × fluoride, at a net charge of +1", "Binding of L, with a charge of −1, to give Bi(III) with 2 × L, at a net charge of +1", "Binding of F⁻, to give Bi(III) with n × fluoride, at a net charge of +3 − n"], "method": {"solvent": "There are two models of the water, both inside a continuum. The fuller one gives each solute 12 explicit outer waters, beyond any that are bound to its centre. The other has no outer waters. The continuum has no hydrogen bonds, and hydrates small or highly charged ions too weakly, so without outer waters a reaction that neutralises charge is often too favourable by many powers of ten.", "structures": "The learned potential OrbMol-v2, with a cheap continuum and corrections from DFT, searched the number of bound waters, the donors, the protons' places, the shape and the conformation. The lowest forms were then relaxed in B3LYP-D4 by PySCF, in C-PCM water with SMD's radii, with def2-SVP on H to F, def2-TZVP on heavier atoms (less the main groups' f functions), and diffuse functions on N, chalcogens and halogens. They were ranked by their free energy in ωB97M-V, the main method, less 8 kJ/mol for each bound water, which is our estimate of its gain from outer waters. The lowest was given outer waters, as were any close second and any likely form with one or two more bound waters, which may last only among outer ones. The lowest of those was then taken, by that method and the potential's vibrations, or by DFT's own where those were in doubt. It's used in every method. The model with no outer waters uses the form from which that cluster was begun, which needn't be its own lowest. Except under its clusters, a species is described below as it is with no outer waters.", "outer_waters": "The learned potential searched about 250 arrangements of the outer waters on that form, and B3LYP-D4 relaxed the whole of the likeliest cluster in which the solute keeps its protons and ligands. Its vibrations are from one-sided differences of DFT's forces, less the potential's estimate of their anharmonic error. A solute X has the chemical potential of X(H₂O)₁₂, less that of (H₂O)₁₂ at a twelfth of the liquid's concentration. One minimum so stands for the liquid's many arrangements. Bound waters may come off as it relaxes, which leaves more than 12 outer ones, and those further ones are subtracted at water's own chemical potential. The solute's conformation isn't searched again among the waters, so it may keep an inner hydrogen bond that they would really open. A free ligand, or an ion with only water's ligands, usually has the mean of two or three independent searches. Any CCSD(T) value with outer waters is ωB97M-V's, plus what CCSD(T) changes in the reaction without them, in which each proton is for this counted as H₃O⁺ less H₂O. There is none if a species has another form among the waters.", "free_energies": "All methods share the terms for nuclear motion: a rigid rotor with B3LYP-D4's unscaled harmonic vibrations, from differences of its forces, with Grimme's free-rotor entropy for modes under about 100 cm⁻¹. Small imaginary wavenumbers, which waters' nearly free turns often give, count as real. The terms include the spin's multiplicity and the symmetry number, which for a complex and its clusters is that of its donors on the nearest ideal polyhedron, halved if it's chiral and its ligand isn't. A linear complex has the whole molecule's, if that is larger. Other forms, conformers and orbital degeneracy aren't counted. Solutes are at 1 mol/L, and water is the pure liquid.", "energies": "Final energies are single points by PySCF, in the def2-TZVPD basis with density fitting, in SMD's continuum of water at 25 °C, with SMD18's radii for Br and I and at least 2 Å for each metal. Elements past Kr have def2's scalar-relativistic core potentials, and there is no other relativity, no spin–orbit coupling and no counterpoise correction. The second continuum is C-PCM, with 1.2 times the van der Waals radii (1.32 Å for H, and at least 2.4 Å for metals) and no surface tensions. The values in a vacuum are on the same structures. There most ions with two or more negative charges don't bind their last electrons, which only the basis holds in. CCSD(T) is a composite estimate of its basis limit in a vacuum, with ωB97M-V's solvation energy added: Hartree–Fock in quadruple zeta, MP2's correlation extrapolated from triple and quadruple zeta (both by PySCF), and Psi4's DLPNO-CCSD(T) less its local MP2 in triple zeta, with its normal cut-offs, but for a tight one on pairs and looser ones on triples. The bases are jun-cc-pV(n+d)Z for H, B to F and Al to Cl, cc-pwCVnZ for the d block, and aug-cc-pwCVnZ less its highest diffuse shell for the heavier p block, with core potentials from Cu on. The d block's outer cores and the heavier p block's d shells are correlated, and other cores are frozen. On 14 small reactions of ours, the local approximation was 0.014 eV (0.6% of their mean size) from canonical CCSD(T) on average, and at most 0.04 eV (3%), and bound every complex a little too weakly.", "water": "With outer waters, a water molecule's chemical potential is the step from (H₂O)₁₂ to (H₂O)₁₃, by the means of about 16 searches of each. Without them, it's that of one molecule in the continuum, at 55.34 mol/L.", "properties": "Charges, spins and Wiberg's bond orders are of ωB97M-V's orbitals in SMD, in intrinsic atomic orbitals that are built on the free atoms' Hartree–Fock orbitals. The frontier levels are that calculation's too, where the lowest empty one is often a diffuse state, and the dipole is about the centre of mass.", "tests": "Of 464 species that were searched again with twice the starts, 13 came out over 14 kJ/mol lower with outer waters, which is 2.5 powers of ten in a constant, and 13 as much higher. The largest fall was 25 kJ/mol. Of 925 searches of outer waters on ions that had several, 1 ended over 25 kJ/mol above their middle one, or the lower of two. Such a stray is left out, but wouldn't be noticed in a complex with a ligand, which nearly always has only one. In 189 reactions with no outer waters, ωB97M-V/def2-QZVPPD was 2.9 kJ/mol from the main method on average (4.2% of their free energies' mean size). In 189 reactions with no outer waters, ωB97M-V by Psi4 was 0.9 kJ/mol from the main method on average (1.3% of their free energies' mean size).", "runs": "The runs below include those on rival forms, whose warnings needn't apply to the forms that are used."}, "results": [{"model": "with 12 outer waters", "equation": "[BiF(H₂O)₇]²⁺ + F⁻ ⇌ [BiF₂(H₂O)₅]⁺ + 2 H₂O", "known_error": "Against 553 binding constants that were measured, or follow from measured constants, ωB97M-V's values with 12 outer waters were 2.5 powers of ten off on average (50% of their mean size), with a mean error of +1.8. The other methods' average misses were: PBE0-D3(BJ) 3.3, r²SCAN-D4 2.9, CCSD(T) 2.5 (on 131). Between like-charged cases that differ only in the ion or the ligand, the 2741 changes were off by 67% of their measured mean size, and 92% of the 1754 of a power of ten or more had the right sign. Within one oxidation state, the 2708 changes were off by 67% of their measured mean size, and 92% of the 1736 of a power of ten or more had the right sign. The check of ωB97M-V, whose marks were 2 powers of ten, 50% and 85%, was missed. For the 270 with a ligand that we class, like this one, as binding by one donor, the mean error was +0.3, with a standard deviation of 1.9. For the 137 with this case's charges, the mean error was +1.3, with a standard deviation of 2.0. For the 3 with this ion, the mean error was +3.4. For the 44 with this ligand, the mean error was +0.1, with a standard deviation of 1.5.", "scatter": "Independent searches of one solute's outer waters scatter by about 6 kJ/mol, which here is a standard deviation of about 1.5 in the value.", "log₁₀ K of binding": {"ωB97M-V": 3.1, "PBE0-D3(BJ)": 5.5, "r²SCAN-D4": 3.5, "CCSD(T)": 5.5}, "agreement": "The 4 methods agree in sign, and span 2.4, or 77% of ωB97M-V's value. They share the structures and the model of the water, whose errors aren't in that spread."}, {"model": "with no outer waters", "equation": "[BiF(H₂O)₇]²⁺ + F⁻ ⇌ [BiF₂(H₂O)₅]⁺ + 2 H₂O", "known_error": "Against 553 binding constants that were measured, or follow from measured constants, ωB97M-V's values with no outer waters were 9.3 powers of ten off on average (185% of their mean size), with a mean error of +9.3. The other methods' average misses were: PBE0-D3(BJ) 10.0, r²SCAN-D4 10.1, LC-ωPBE-D3(BJ) 10.4, CCSD(T) 9.1 (on 188). Between like-charged cases that differ only in the ion or the ligand, the 2741 changes were off by 121% of their measured mean size, and 93% of the 1754 of a power of ten or more had the right sign. Within one oxidation state, the 2708 changes were off by 120% of their measured mean size, and 93% of the 1736 of a power of ten or more had the right sign. The check of ωB97M-V, whose marks were 2 powers of ten, 50% and 85%, was missed. For the 270 with a ligand that we class, like this one, as binding by one donor, the mean error was +6.9, with a standard deviation of 5.1. For the 137 with this case's charges, the mean error was +7.7, with a standard deviation of 4.2. For the 3 with this ion, the mean error was +9.9. For the 44 with this ligand, the mean error was +14.4, with a standard deviation of 3.7.", "log₁₀ K of binding": {"ωB97M-V": 19.6, "PBE0-D3(BJ)": 19.7, "r²SCAN-D4": 20.1, "LC-ωPBE-D3(BJ)": 19.7, "CCSD(T)": 22.1}, "agreement": "The 5 methods agree in sign, and span 2.5, or 13% of ωB97M-V's value. They share the structures and the model of the water, whose errors aren't in that spread.", "in_another_continuum": {"ωB97M-V in C-PCM": 22.3}}], "free_energy's_parts_kJ_per_mol": {"ωB97M-V energy in a vacuum": -914.7, "ωB97M-V SMD solvation": 837.2, "B3LYP-D4 nuclear motion, with spin and symmetry": -34.5, "total with no outer waters": -112.0, "ωB97M-V change to the model with outer waters": 94.6, "total with 12 outer waters": -17.4}, "species": [{"species": "[BiF(H₂O)₇]²⁺", "spin": "singlet", "coordination_number": 8, "shape": "dodecahedral", "bonds_to_the_centre": [{"donor": "F", "B3LYP-D4_lengths_Å": [2.156], "ωB97M-V_bond_orders": [0.47]}, {"donor": "H₂O", "B3LYP-D4_lengths_Å": [2.522, 2.524, 2.53, 2.54, 2.543, 2.668, 2.712], "ωB97M-V_bond_orders": [0.23, 0.23, 0.22, 0.22, 0.21, 0.16, 0.14]}], "ωB97M-V_charges_e": {"Bi": 1.85, "F": -0.7, "H₂O, on average": 0.12}, "most_positive_proton": {"on": "O", "ωB97M-V_charge_e": 0.433, "B3LYP-D4_bond_length_Å": 0.972}, "ωB97M-V_levels_eV": {"highest filled": -10.83, "lowest empty": 0.456}, "ωB97M-V_dipole_D": 6.55, "ωB97M-V_SMD_solvation_energy_kJ_per_mol": -945.9, "CCSD_T1_diagnostic": 0.0122, "B3LYP-D4_zero_point_energy_kJ_per_mol": 441.9, "symmetry_number": 1, "searched": {"relaxations by the learned potential": 264, "constitutions ranked by DFT": 20, "forms that DFT began to relax": 8}, "other_forms": [{"form": "[BiF(H₂O)₆]²⁺", "spin": "singlet", "shape": "pentagonal bipyramidal", "donors": {"F": 1, "H₂O": 6}, "free_energy_above_it_with_no_outer_waters_kJ_per_mol": {"ωB97M-V": 8.3, "PBE0-D3(BJ)": 6.8, "r²SCAN-D4": 10.3, "LC-ωPBE-D3(BJ)": 4.8}}, {"form": "[BiF(H₂O)₅]²⁺", "spin": "singlet", "shape": "pentagonal pyramidal", "donors": {"F": 1, "H₂O": 5}, "free_energy_above_it_with_no_outer_waters_kJ_per_mol": {"ωB97M-V": 7.2, "PBE0-D3(BJ)": 7.9, "r²SCAN-D4": 12.0, "LC-ωPBE-D3(BJ)": 2.4}}], "forms_compared_with_outer_waters": {"about": "Each is from its own search, and as DFT left it. Their free energies are by ωB97M-V and the learned potential's vibrations, and are unsure by about 10 kJ/mol. ", "forms": [{"form": "[BiF(H₂O)₇]²⁺", "spin": "singlet", "shape": "dodecahedral", "donors": {"F": 1, "H₂O": 7}, "free_energy_kJ_per_mol": 0}, {"form": "[BiF(H₂O)₅]²⁺", "spin": "singlet", "shape": "pentagonal pyramidal", "donors": {"F": 1, "H₂O": 5}, "free_energy_kJ_per_mol": 5}]}, "its_clusters_with_outer_waters": [{"hydrogen_bonds_given_to_the_outer_waters": 13, "hydrogen_bonds_taken_from_them": 5, "ωB97M-V_charge_on_them_e": 0.55, "B3LYP-D4_bonds_to_the_centre_Å": {"F": [2.307], "H₂O": [2.483, 2.487, 2.489, 2.515, 2.593, 2.626, 2.701]}, "ωB97M-V_chemical_potential_less_that_with_no_outer_waters_kJ_per_mol": -12.1}]}, {"species": "F⁻", "spin": "singlet", "ωB97M-V_most_negative_donor's_charge_e": -1.0, "ωB97M-V_levels_eV": {"highest filled": -10.196, "lowest empty": 3.901}, "ωB97M-V_dipole_D": 0.0, "ωB97M-V_SMD_solvation_energy_kJ_per_mol": -358.7, "CCSD_T1_diagnostic": 0.0207, "B3LYP-D4_zero_point_energy_kJ_per_mol": 0.0, "symmetry_number": 1, "its_clusters_with_outer_waters": [{"hydrogen_bonds_given_to_the_outer_waters": 0, "hydrogen_bonds_taken_from_them": 5, "ωB97M-V_charge_on_them_e": -0.36, "ωB97M-V_chemical_potential_less_that_with_no_outer_waters_kJ_per_mol": -73.5}, {"hydrogen_bonds_given_to_the_outer_waters": 0, "hydrogen_bonds_taken_from_them": 4, "ωB97M-V_charge_on_them_e": -0.35, "ωB97M-V_chemical_potential_less_that_with_no_outer_waters_kJ_per_mol": -68.4}, {"hydrogen_bonds_given_to_the_outer_waters": 0, "hydrogen_bonds_taken_from_them": 4, "ωB97M-V_charge_on_them_e": -0.33, "ωB97M-V_chemical_potential_less_that_with_no_outer_waters_kJ_per_mol": -70.5}]}, {"species": "[BiF₂(H₂O)₅]⁺", "spin": "singlet", "coordination_number": 7, "shape": "distorted pentagonal bipyramidal", "opposite_each_other": ["F and H₂O", "H₂O and H₂O"], "bonds_to_the_centre": [{"donor": "F", "B3LYP-D4_lengths_Å": [2.136, 2.153], "ωB97M-V_bond_orders": [0.49, 0.46]}, {"donor": "H₂O", "B3LYP-D4_lengths_Å": [2.484, 2.516, 2.698, 2.699, 2.721], "ωB97M-V_bond_orders": [0.25, 0.23, 0.15, 0.14, 0.14]}], "ωB97M-V_charges_e": {"Bi": 1.86, "F, on average": -0.7, "H₂O, on average": 0.11}, "most_positive_proton": {"on": "O", "ωB97M-V_charge_e": 0.434, "B3LYP-D4_bond_length_Å": 0.972}, "ωB97M-V_levels_eV": {"highest filled": -10.768, "lowest empty": 0.582}, "ωB97M-V_dipole_D": 13.57, "ωB97M-V_SMD_solvation_energy_kJ_per_mol": -405.8, "CCSD_T1_diagnostic": 0.0136, "B3LYP-D4_zero_point_energy_kJ_per_mol": 316.6, "symmetry_number": 1, "searched": {"relaxations by the learned potential": 264, "constitutions ranked by DFT": 19, "forms that DFT began to relax": 8}, "other_forms": [{"form": "[BiF₂(H₂O)₄]⁺", "spin": "singlet", "shape": "octahedral", "donors": {"F": 2, "H₂O": 4}, "free_energy_above_it_with_no_outer_waters_kJ_per_mol": {"ωB97M-V": 0.6, "PBE0-D3(BJ)": -0.8, "r²SCAN-D4": 3.0, "LC-ωPBE-D3(BJ)": -2.8}}, {"form": "[BiF₂(H₂O)₃]⁺", "spin": "singlet", "shape": "square pyramidal", "donors": {"F": 2, "H₂O": 3}, "free_energy_above_it_with_no_outer_waters_kJ_per_mol": {"ωB97M-V": -3.2, "PBE0-D3(BJ)": -3.9, "r²SCAN-D4": 0.9, "LC-ωPBE-D3(BJ)": -8.7}}], "B3LYP-D4_harmonic_wavenumbers_cm⁻¹": "58i 15i 10 34 42 64 73 85 92 95 114 124 136 150 155 167 175 176 190 207 257 298 307 317 354 362 365 403 413 438 475 534 596 1550 1564 1566 1566 1572 3720 3738 3752 3753 3756 3804 3817 3831 3831 3835", "B3LYP-D4_atoms_Å": "Bi 0.000 0.000 0.000; F -1.273 0.503 1.662; F 0.780 1.981 0.172; O 0.393 0.447 -2.631; O 1.449 -0.463 1.964; O -0.863 -2.493 0.567; O 2.562 -0.667 -0.627; O -2.055 0.988 -1.064; H -0.005 1.280 -2.931; H 1.343 0.550 -2.803; H 1.046 -1.063 2.615; H 2.242 -0.921 1.633; H -1.287 -2.902 -0.205; H -1.549 -2.491 1.254; H 3.060 0.102 -0.948; H 2.581 -1.298 -1.365; H -2.276 0.600 -1.928; H -2.846 0.866 -0.512", "forms_compared_with_outer_waters": {"about": "Each is from its own search, and as DFT left it. Their free energies are by ωB97M-V and the learned potential's vibrations, and are unsure by about 10 kJ/mol. ", "forms": [{"form": "[BiF₂(H₂O)₅]⁺", "spin": "singlet", "shape": "pentagonal bipyramidal", "donors": {"F": 2, "H₂O": 5}, "free_energy_kJ_per_mol": 0}, {"form": "[BiF₂(H₂O)₆]⁺", "spin": "singlet", "shape": "square antiprismatic", "donors": {"F": 2, "H₂O": 6}, "free_energy_kJ_per_mol": 4}, {"form": "[BiF₂(H₂O)₃]⁺", "spin": "singlet", "shape": "square pyramidal", "donors": {"F": 2, "H₂O": 3}, "free_energy_kJ_per_mol": 21}]}, "its_clusters_with_outer_waters": [{"hydrogen_bonds_given_to_the_outer_waters": 10, "hydrogen_bonds_taken_from_them": 6, "ωB97M-V_charge_on_them_e": 0.32, "B3LYP-D4_bonds_to_the_centre_Å": {"F": [2.197, 2.203], "H₂O": [2.456, 2.509, 2.595, 2.699, 2.72]}, "ωB97M-V_chemical_potential_less_that_with_no_outer_waters_kJ_per_mol": -6.4}], "the_first_cluster's_B3LYP-D4_atoms_Å": "Bi 0.000 0.000 0.000; F -1.440 0.336 1.633; F 0.932 1.935 0.460; O 0.719 0.582 -2.536; O 1.137 -0.617 2.088; O -1.034 -2.379 0.038; O 2.075 -1.579 -0.775; O -1.846 1.276 -1.124; H 0.415 1.496 -2.751; H 1.705 0.583 -2.571; H 0.619 -1.400 2.433; H 2.043 -0.980 1.947; H -0.593 -2.861 -0.703; H -2.005 -2.359 -0.167; H 2.621 -1.034 -1.388; H 1.630 -2.276 -1.313; H -2.306 0.631 -1.739; H -2.566 1.651 -0.549; O -3.680 -2.091 -0.467; H -3.919 -1.480 0.276; H -4.291 -2.841 -0.415; O -0.489 3.023 -2.744; H -1.123 2.537 -2.164; H -0.979 3.207 -3.560; O 3.509 2.143 -0.186; H 2.566 2.092 0.107; H 4.030 1.877 0.587; O 0.417 -3.319 -2.071; H 0.052 -2.764 -2.807; H 0.551 -4.210 -2.425; O -3.973 -0.245 1.496; H -4.355 -0.470 2.358; H -3.006 -0.081 1.653; O 2.148 -4.279 2.637; H 2.685 -3.570 2.210; H 2.206 -5.037 2.036; O -3.907 2.254 0.345; H -4.157 1.413 0.792; H -4.654 2.470 -0.234; O 3.382 -2.099 1.489; H 4.329 -1.894 1.462; H 3.041 -1.998 0.562; O -0.233 -2.853 2.661; H -0.579 -2.845 1.741; H 0.541 -3.465 2.642; O -0.596 -1.446 -3.731; H -0.065 -0.674 -3.399; H -0.475 -1.463 -4.693; O -3.011 -0.549 -2.681; H -3.297 -1.179 -1.982; H -2.222 -0.958 -3.105; O 3.403 0.342 -2.189; H 4.155 0.366 -2.799; H 3.577 1.017 -1.479"}], "run_times": ["a search by a learned potential (OrbMol-v2, with a cheap continuum), with single points by B3LYP-D4 in C-PCM water in PySCF, 3 runs (3 to 20 atoms): 18 to 222 s each on 8 vCPUs (AMD EPYC, Intel Xeon).", "relaxation of the likeliest forms by B3LYP-D4 in C-PCM water, in PySCF, 5 runs (15 to 23 atoms): 169 to 715 s each on 8 vCPUs (AMD EPYC, Intel Xeon).", "a search by a learned potential (OrbMol-v2, with a cheap continuum), with single points and forces by B3LYP-D4 in C-PCM water in PySCF, 2 runs (21 to 23 atoms): 315 to 338 s each on 8 vCPUs (AMD EPYC, Intel Xeon).", "relaxation of the likeliest forms by B3LYP-D4 in C-PCM water, in PySCF (3 atoms): 17 s on 4 vCPUs (AMD EPYC).", "vibrations by B3LYP-D4 in C-PCM water, in PySCF, 2 runs (3 to 12 atoms): 5 to 278 s each on 4 vCPUs (AMD EPYC).", "def2-TZVPD single points in PySCF, in four functionals in SMD water, and in ωB97M-V also in C-PCM and a vacuum, 15 runs (1 to 23 atoms): 8 to 736 s each on 4 vCPUs (AMD EPYC, Intel Xeon).", "vibrations by B3LYP-D4 in C-PCM water, in PySCF, 6 runs (15 to 23 atoms): 155 to 520 s each on 16 vCPUs (AMD EPYC, Intel Xeon).", "a search of outer waters by a learned potential (OrbMol-v2, with a cheap continuum), 8 runs (37 to 59 atoms): 409 to 1,183 s each on 32 vCPUs (AMD EPYC, Intel Xeon).", "relaxation with outer waters by B3LYP-D4 in C-PCM water, in PySCF, 8 runs (37 to 59 atoms): 219 to 1,226 s each on 16 vCPUs (AMD EPYC, Intel Xeon).", "def2-TZVPD single points in PySCF, in three functionals in SMD water, 2 runs (57 to 59 atoms): 758 to 796 s each on 32 vCPUs (AMD EPYC, Intel Xeon).", "def2-TZVPD single points in PySCF, in three functionals in SMD water, 3 runs (48 to 54 atoms): 869 to 1,280 s each on 16 vCPUs (AMD EPYC, Intel Xeon).", "vibrations with outer waters by B3LYP-D4 in C-PCM water, in PySCF, 8 runs (37 to 59 atoms): 590 to 2,618 s each on 32 vCPUs (AMD EPYC, Intel Xeon).", "single point by B3LYP-D4 in C-PCM water, in PySCF (1 atoms): 10 s on 4 vCPUs (AMD EPYC).", "def2-TZVPD single points in PySCF, in three functionals in SMD water, 3 runs (37 atoms): 510 to 528 s each on 8 vCPUs (AMD EPYC).", "a search for forms with more bound waters by a learned potential (OrbMol-v2, with a cheap continuum), with single points by B3LYP-D4 in C-PCM water in PySCF (21 atoms): 71 s on 8 vCPUs (Intel Xeon)."]}